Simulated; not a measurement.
{"formula": "Pa(BH4)3", "space_group": "Fm-3c", "property": "magnetic ordering temperature, exchange couplings and magnons", "method": {"name": "r²SCAN fit to collinear orders' energies, with a classical Monte Carlo", "program": "The DFT code and UppASD 6.0.2", "known_error": "Our tests had too few crystals with such spins to give its error."}, "notes": ["These values belong to the calculated collinear order, which may well not be the real one, and another order would have others.", "The couplings are from the energies of collinear orders, with the relaxed crystal held. 8 runs were made, in cells of up to 64 atoms. The k-meshes have 32 to 64 points. The order's distortion, which is averaged out of the structure, is left out of these runs too. It lowers the calculated order, so the model can understate that order's stability and its ordering temperature.", "The Curie–Weiss temperature is much rougher than an ordering temperature, and can have the wrong sign where couplings compete.", "With the same couplings, quantum spins S would have mean-field and Curie–Weiss temperatures (S + 1)/S times as large as these classical ones.", "The remaining notes are on the crystal's structure and ground state.", "Few compounds of Pa have been made, so a missing competing phase is likelier than usual.", "A partly filled 5f shell has several states in r²SCAN, and a calculation can end in one that is up to 0.1 eV per atom above the lowest, with another gap and another ranking of the magnetic orders.", "r²SCAN puts the filled 5f levels of protactinium too high and the empty ones too low, so the real gap may be much wider than r²SCAN's.", "The ground state's two gaps alone don't show whether spin–orbit coupling has inverted the bands.", "With spin–orbit coupling a gap in r²SCAN is usually too narrow, unless the bands are inverted, so it needn't be nearer the real one than the gap without.", "r²SCAN can choose the wrong magnetic order, or give one to a crystal that really has none."], "caution": "Some of these results are doubtful; see the notes after them.", "structure": {"cell": {"a": 11.427}, "sites": [["Pa", "8b", 0, 0, 0], ["B", "24c", 0.25, 0, 0], ["H", "96i", 0, 0.0894, 0.19]], "relaxed_in": "r²SCAN", "starting_structure": "a calculated one from the Alexandria database"}, "values": {"curie_temperature_K": null}, "ground_state": {"method": "r²SCAN", "program": "dft", "energy_above_hull_meV_per_atom": 26, "magnetic_order": "ferromagnetic", "kind_of_order_is_decided_in_this_method": false}, "notes_on_the_results": {"notes": ["Those differ slightly, which adds to the error of any difference between the runs, and can by itself fail a check.", "The fit is too poor for any of the figures below to be given as a value. Such a misfit comes from couplings of more than two spins, from orbitals that are filled differently in different orders, or from longer couplings than could be fitted.", "They are fitted to E = −Σ J e·e over pairs of unit vectors, so a positive J favours parallel spins. There are 2 couplings, out to 8.1 Å, which take in those of longer bonds. Of the couplings, 1 is too small to tell from none, and taken as none. The fit misses the energies by 29 meV per spin, where those energies span 120 meV per spin. The spins are Pa 2.0 μB, by the orders' net moments. Spin–orbit coupling is left out, and the functional describes the f moments of Pa badly, so what follows may be far from the truth.", "The chief couplings in meV, each with the first atom's number of such neighbours: Pa–Pa +14.4 (6 at 5.71 Å).", "All of one atom's couplings add up to: Pa +86.3 meV.", "In the model this order is stable against every small turn, so no spiral, canting or other order lies lower.", "In a classical Monte Carlo (UppASD) it orders at 239 K, against 334 K in mean field. The Curie–Weiss temperature is +334 K for these classical spins.", "Magnons, by UppASD's linear spin-wave theory without anisotropy: their band is 172 meV wide, and the stiffness D of ħω = Dq² is 469 meV Å². That is an exchange stiffness A of 2.0 pJ/m.", "The remaining notes are on the crystal's structure and ground state.", "The ground state's moments on protactinium are the spins alone, without the orbital moments that spin–orbit coupling brings. The real moments on protactinium, and their order, may be quite different, or they may vanish.", "A distortion to a lower symmetry shifts atoms by up to 0.02 Å, which is averaged out in the structure that is given."]}, "run_times": {"this_property": ["r²SCAN single point, 3 runs (spin-polarised): from 17 s to 55 s (both of those: 64 atoms, 32 k-points) on 16 vCPUs, summing to 1.7 min.", "r²SCAN single point (32 atoms, 4×4×4 k-mesh, spin-polarised): 56 s on 4 vCPUs (Intel Xeon).", "r²SCAN single point, 4 runs (64 atoms, 36 k-points, spin-polarised): 7 to 41 s each on 16 vCPUs, summing to 94 s.", "UppASD, classical Heisenberg Monte Carlo temperature scan with the model's ground state and spin waves (4 spins and 12 couplings per cell, supercells of some thousands of spins): 24 s on 16 vCPUs (AMD EPYC).", "Together these used 63 vCPU-minutes."]}}